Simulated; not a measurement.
{"formula": "Zr2CrZn", "space_group": "P4/mmm", "property": "plasma frequency and Fermi velocity", "method": {"name": "r²SCAN", "program": "The DFT code and BoltzTraP2 26.3.1", "known_error": "In our tests on 28 metals, its plasma frequencies missed the measured ones by 13% in the median and were mostly too high, most of all in the magnets Fe and FeSn, at 1.7 and 2.6 times the measured."}, "notes": ["BoltzTraP2 interpolated the bands from 252 irreducible k-points. The sums over the Fermi surface are at 300 K, without spin–orbit coupling. The plasma frequency is Drude's, unscreened. All electrons are taken to have one mean free path λ, which isn't calculated. Correlations that make electrons heavier are left out.", "These are the figures of the magnetic order that is given, and can change much with that order.", "The remaining notes are on the crystal's structure and ground state.", "r²SCAN puts the magnetic metals Cr, Fe and Co too low in energy beside many of their compounds, so one that has been made can seem unstable, most of all where that element is among its competing phases.", "r²SCAN can give a metal moments that are too large, or that the real one lacks, and can choose the wrong order."], "structure": {"cell": {"a": 3.265, "c": 6.906}, "sites": [["Zr", "2g", 0, 0, 0.2474], ["Cr", "1c", 0.5, 0.5, 0], ["Zn", "1d", 0.5, 0.5, 0.5]], "relaxed_in": "r²SCAN", "starting_structure": "a calculated one from the Alexandria database"}, "values": {"plasma_frequency_eV": 3.37, "rms_fermi_velocity_1e5_m_per_s": 3.59, "resistivity_times_mean_free_path_1e-16_ohm_m2": 16.7, "lowest_plasma_frequency_eV": 2.49, "highest_plasma_frequency_eV": 3.73, "resistivity_times_mean_free_path_along_best_axis_1e-16_ohm_m2": 13.8, "resistivity_times_mean_free_path_along_worst_axis_1e-16_ohm_m2": 28.4, "spin_polarisation_of_current_percent": -38}, "ground_state": {"method": "r²SCAN", "program": "dft", "energy_above_hull_meV_per_atom": 106, "magnetic_order": "ferromagnetic"}, "notes_on_the_results": {"notes": ["The plasma frequency is 3.73 eV in the ab plane and 2.49 along c, with a root mean square of 3.37.", "The resistivity times λ is 13.8 × 10⁻¹⁶ Ω m² in the ab plane and 28.4 along c, with a harmonic mean of 16.7.", "The mean plasma frequency is 1.88 eV for the majority spin and 2.80 eV for the minority spin, which add in squares. In these sums the two spins have 0.17 and 0.45 states per eV and atom, with root-mean-square velocities of 3.88 and 3.48 × 10⁵ m/s. With one relaxation time, the current's spin polarisation is 38%, in favour of the minority spin."]}, "run_times": {"this_property": ["r²SCAN single point with band energies, 3 runs (4 atoms, 2,800 k-points, spin-polarised): from 6 s (bands at 252 k-points) to 7 s (bands at 320 k-points) on 16 vCPUs (AMD EPYC), summing to 20 s.", "BoltzTraP2, band interpolation and Boltzmann transport, 2 runs (4 atoms, 8 bands): 5 s (105 irreducible k-points) and 5 s (252 irreducible k-points) on 4 vCPUs (Intel Xeon).", "Together these used 6.0 vCPU-minutes."]}}